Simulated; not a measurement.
{"formula": "HfNiSn", "space_group": "F-43m", "property": "point defect", "of": {"defect": "Hf vacancy"}, "method": {"name": "r²SCAN supercell at one k-point, searched from several starting structures in PBEsol, corrected for its size, and set against HSE06's band edges", "program": "VASP 6.6.1, with our DFT code for the band edges and the permittivity, and pydefect 0.10.1 for the correction"}, "notes": ["Each charge's spin was chosen at a k-point that splits degenerate levels, and in PBEsol unless another came close there, so a higher one may be the true one.", "The remaining notes are on the crystal's structure and ground state.", "In an intermetallic compound, boride, carbide or silicide of a transition metal, the gap in r²SCAN can be too wide as well as too narrow."], "caution": "Some of these results are doubtful; see the notes after them.", "structure": {"cell": {"a": 6.077}, "sites": [["Hf", "4a", 0, 0, 0], ["Ni", "4c", 0.25, 0.25, 0.25], ["Sn", "4b", 0.5, 0.5, 0.5]], "relaxed_in": "r²SCAN", "starting_structure": "a calculated one from the Materials Project"}, "values": {"host_band_gap_eV": 0.46, "stable_charges": [0, -1, -2], "further_charges_may_be_stable": true, "transition_levels": [{"charges": "0/-1", "above_valence_band_eV": null, "below_conduction_band_eV": null}, {"charges": "-1/-2", "above_valence_band_eV": 0.43, "below_conduction_band_eV": 0.03}], "formation_energy_with_fermi_level_at_valence_band_top_eV": {"0": 3.23, "-1": 3.3, "-2": 3.73}, "formation_energy_with_fermi_level_in_mid_gap_eV": 3.07, "growth_for_these_energies": {"favours_the_defect": "most", "chemical_potentials_from_elements_at_0_K_eV": {"Hf": -1.62}, "in_equilibrium_with": ["solid NiSn"]}, "opposite_growth": {"chemical_potentials_from_elements_at_0_K_eV": {"Hf": -0.12}, "in_equilibrium_with": ["solid HfNi from the Materials Project", "solid Hf₆NiSn₂ from Alexandria"], "adds_to_formation_energy_eV": 1.5}, "unpaired_electrons": {"0": 2, "-1": 3, "-2": 2}}, "ground_state": {"method": "r²SCAN", "program": "our DFT code", "energy_above_hull_meV_per_atom": 0, "magnetic_order": "none"}, "notes_on_the_results": {"notes": ["Charges from +2 to −4 were calculated, in a supercell of 48 atoms whose images lie 10.5 Å apart. There, at one mean-value k-point, away from Γ, VASP relaxed 17 defect structures with PBEsol, and then, with r²SCAN, the best at each charge that the defect held. A relaxation stops, often at its first step in the second functional, once it is predicted to gain under 4 meV more in the first or 8 meV in the second, and that gain is counted. One that runs out of steps may have up to 50 meV left. The size correction (after Kumagai and Oba) uses a static permittivity of 23.", "Aligned by the mean electrostatic potential, HSE06's valence-band top lies 0.07 eV below r²SCAN's, and its conduction-band bottom 0.08 eV below r²SCAN's, whose gap is 0.48 eV with the supercell's settings. These values leave out spin–orbit coupling, which narrows the ground state's gap by 0.07 eV. Unless it is said below, a deep level stays put while those edges move, so its depth changes by that edge's shift.", "At a charge of 0 and −2 the hole has a wide orbital made of the band's own states, so that hole's energy is counted from the valence-band top, and moves with it from r²SCAN to HSE06. It isn't clear whether one of its orbitals shifts with a band edge from r²SCAN to HSE06, which leaves its donor level and its acceptor level unsettled.", "At a charge of 0, with two unpaired electrons and 49% of the atoms' spin on three Ni, its 4 nearest Ni (at first 2.63 Å away) move by under 0.05 Å on average, and its 6 nearest Sn (at first 3.04 Å away) move about 0.05 Å inwards. At a charge of −1, with three unpaired electrons and 48% of the atoms' spin on four Ni, its 4 nearest Ni (at first 2.63 Å away) move by under 0.05 Å on average, and its 6 nearest Sn (at first 3.04 Å away) move about 0.05 Å inwards. At a charge of −2, with two unpaired electrons and 35% of the atoms' spin on three Ni, its 4 nearest Ni (at first 2.63 Å away) move about 0.1 Å outwards, and its 6 nearest Sn (at first 3.04 Å away) move about 0.1 Å inwards.", "This method has missed carriers that trap themselves on low-spin Co in its oxides, so it may miss one on Ni here, and a level near a band edge may in truth be deeper. That near the conduction-band bottom, and at so high a charge, (−1/−2) may not lie in the gap at all, given the error of the correction for the cell's size.", "These numbers aren't settled, and are only for information. Counted from the valence-band top, the runs put the level (0/−1) at 0.07 eV.", "With the Fermi level at the valence-band top, the formation energy is 3.64 eV at a charge of +2, 3.44 eV at +1, 4.24 eV at −3 and 4.79 eV at −4. By these runs those charges are never stable, and in a larger cell the defect may not keep them.", "The remaining notes are on the crystal's structure and ground state.", "Learned potentials relaxed some other structures of this formula and put them higher, and DFT didn't calculate them, so one may still be lower."], "on_the_method": {"known_error": "This sort of defect wasn't checked systematically, but donors' levels deeper than 0.1 eV were 0.4 eV from measured ones on average, and anion vacancies' 0.6 eV; formation energies were 0.5 eV off for Schottky and Frenkel pairs, nearly all in halides, and a like calculation of neutral oxygen vacancies was 0.8 eV off."}}, "run_times": {"this_property": ["Our DFT code, r²SCAN single point (3 atoms, 6×6×6 k-mesh): 5 s on 4 vCPUs (AMD EPYC).", "Our DFT code, HSE06 single point with band energies (3 atoms, 7×7×7 k-mesh, bands at 2 k-points): 20 s on 16 vCPUs (AMD EPYC).", "Our DFT code, r²SCAN single point with band energies (3 atoms, 7×7×7 k-mesh, bands at 4 k-points): 5 s on 4 vCPUs (AMD EPYC).", "Our DFT code, r²SCAN DFPT Γ-point phonons, permittivity and Born charges with their ground state (3 atoms, 7×7×7 k-mesh, further k-points of its own for the field's response): 38 s on 4 vCPUs (Intel Xeon Platinum 8259CL).", "pydefect, finite-size charge corrections, 20 runs: 2 to 3 s each on 4 vCPUs, summing to 42 s.", "Its runs, timed or not, include those on the perfect crystal, and any on an element, but not those behind its hull of competing phases."]}}